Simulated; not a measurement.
{"formula": "GeSi", "crystal": "ordered SiGe", "space_group": "F-43m", "property": "how much a point defect lowers the lattice thermal conductivity", "of": {"defect": "S on Ge's site", "site": "4a (0, 0, 0)", "charge": 1, "unpaired_electrons": 1, "guest's_distance_from_that_site_in_r²SCAN_Å": 0.26, "masses_amu": {"S": 32.1, "Ge": 72.6}, "1e20_per_cm3_as_percent_of_the_atoms": 0.21}, "series": ["Defects on Ge's site in ordered SiGe, at a charge of +1, as scatterers of heat", "S on Ge's site in ordered SiGe, at each charge, as a scatterer of heat", "S on Ge's site in different crystals, at a charge of +1, as a scatterer of heat"], "method": {"programs": "VASP 6.6.1 for the forces, phono3py 4.13 for three-phonon scattering and the Boltzmann equation, FourPhonon 1.3 for four-phonon scattering, and our own scripts for the sum over the three lowest branches, isotope scattering (by Tamura's formula), relaxations, force constants and T-matrix", "steps": ["The defect's spin and starting structure were taken from a separate search of ours in VASP, among several structures. By that search's energies in r²SCAN, set against HSE06's band edges, this is its stable charge for Fermi levels from 0.32 to 0.74 eV above the valence-band top, in a gap of 1.09 eV.", "It was relaxed in r²SCAN in supercells of 64 and 216 sites, and from r²SCAN's structure in HSE06 and in PBEsol in 64, each at that method's own lattice constants, in a uniform background charge, with its spin held. Since one k-point can distort a defect in the small supercell, r²SCAN relaxed it there with 4 symmetric ones, and the force that one alone then leaves was taken out of the other two methods' relaxations. Its distances and stretching constants are given for the large supercell in r²SCAN, and for the small one in the other two. ", "In each of those, force constants were calculated for the guest and its first neighbours, and for any far-moved or spin-bearing atoms and their neighbours, by moves of ±0.02 Å, with symmetry used for equivalent atoms. HSE06 and PBEsol take the change from the small supercell to the large one from r²SCAN. Further out, to about 11 Å, the change in the force constants comes from the defect's strain and the pure crystal's third-order constants.", "Each phonon's rate of scattering is the T-matrix's, which holds to all orders for one defect in an endless crystal (after Mingo and others, 2010). It's averaged over the defect's orientations, multiplied by the concentration, and added to the phonon's other rates. A rate that is given for a frequency is a weighted mean over the phonons within about 12% of it, each scaled to it as the fourth power (or within about 20% and as the square, for the pure crystal's). So near a sharp resonance it can be far from the rate at that very frequency. Mass and bonds interfere, so their separate parts don't add up to the whole. A resonance here is a frequency at which one scattering channel's phase shift rises through an odd multiple of π/2, where that channel scatters as strongly as it can. It may be sharp or very broad, and is counted only if the shift goes on by at least 0.1π before it falls back. The shifts are found with the crystal's spectrum smoothed over about 0.2% of its highest frequency, so a resonance that needs a sharper feature of that spectrum, such as a flat band's edge, isn't counted. In 200 tests on coarser grids of frequencies and wavevectors, 96% gave the same result within 3%. In the others the lowest resonance moved by up to 60%, or was found on only one grid.", "The pure crystal was relaxed in each method, at 0 K and with no thermal expansion. HSE06's was relaxed in r²SCAN with the hybrid's change in the forces and stress added, as found in a supercell of 64 atoms.", "Its harmonic force constants come from moving each atom by ±0.02 Å, in r²SCAN in a supercell of 216 atoms. HSE06's and PBEsol's are those, plus the method's own difference from r²SCAN in 64 atoms. Each supercell has one k-point, away from Γ, and a cutoff of 420 eV. The host's Ge has its d shell in the PAW core. The dipoles' long-range part has VASP's Born charges in PBEsol, and the electronic permittivity in r²SCAN from our DFT code.", "Its third- and fourth-order constants were fitted to the forces in small, randomly shaken supercells, in r²SCAN and in PBEsol. HSE06 has no fit of its own. It takes r²SCAN's, with the third order multiplied by 1.01, the ratio of the two methods' cubic forces in one shaken supercell.", "The conductivity is the lattice's alone, with three-phonon, four-phonon and natural isotope scattering, and is a mean over directions unless one is named. Relaxation times were summed over a mesh of 29,791 wavevectors, except in the three lowest branches, which our own script summed over 6,000 distinct ones that crowd towards Γ. There the three- and four-phonon rates are interpolated, with the three-phonon ones near Γ calculated on meshes two and four times as fine. For longer waves than were calculated, both are taken to fall as the square of the frequency. What the full solution of the Boltzmann equation adds to the relaxation times' result was taken from a mesh of 9,261 wavevectors, and the tunnelling between branches was added."], "known_error": "This method missed our pass mark against measurements at 300 K. For 11 impurities that give few free carriers, r²SCAN's added thermal resistivity is typically off by a factor of 1.6, either way, where the mark was 1.5. The worst three are off by 2.5 to 3, and the conductivity itself typically by 22%. Of 21 pairs of their samples that differ clearly, 15 are in the right order. A twelfth impurity gave no result. It's much worse for dopants that give free carriers. For five in Si, 3C-SiC and GaN, the measured added resistivity is typically four times r²SCAN's, and can be far more, probably because the carriers' own scattering is left out. So these values aren't those of a crystal with that many free carriers. The change in the force constants is cut off beyond the nearest atoms, in every method alike. Against r²SCAN's own forces for a frozen sound wave, on ten dopants, that put the bonds' part of the scattering off by about 10% in the middle of the acoustic band, and by a typical factor of 1.5 (2.7 at worst) at the lowest frequencies tested, either way. Against published calculations of 12 defects, r²SCAN's added resistivity is within 40% for nine. For three shallow dopants it's about two to four times smaller than theirs, which we haven't explained."}, "results": {"r²SCAN": {"mean_conductivity_at_300_K_without_free_carriers_W_per_m_K": {"pure": 128, "1e17 per cm³": 127, "1e18 per cm³": 124, "1e19 per cm³": 101, "1e20 per cm³": 49.9, "1e21 per cm³": 18.4}, "defects_per_cm3_that_lower_it_by": {"a tenth": 3.9e+18, "half": 5.3e+19}, "with_1e20_defects_per_cm3": {"fall_at_300_K_percent": 61, "added_thermal_resistivity_at_300_K_m_K_per_kW": 12, "conductivity_at_300_K_with_part_of_the_scattering_W_per_m_K": {"the change of mass alone": 96.8, "the change of the bonds alone": 47.6}, "other_conductivities_W_per_m_K": {"at 200 K": {"pure": 194, "with_defects": 69.2}, "at 400 K": {"pure": 95.0, "with_defects": 40.8}, "at 600 K": {"pure": 61.1, "with_defects": 30.8}, "with boundaries that limit free paths to 20 nm, at 300 K": {"pure": 10.5, "with_defects": 7.88}, "with boundaries that limit free paths to 100 nm, at 300 K": {"pure": 29.5, "with_defects": 15.8}, "with boundaries that limit free paths to 1000 nm, at 300 K": {"pure": 73.1, "with_defects": 27.7}}, "below_which_half_of_the_heat_is_carried_by_relaxation_times_at_300_K": {"frequency_THz": {"pure": 2.1}, "free_path_nm": {"pure": 780}}, "mean_scattering_rates_of_phonons_at_300_K_per_ns": {"0.5 THz": {"by_the_defects": 0.032, "by_their_mass_alone": 0.003, "by_their_bonds_alone": 0.03, "in_the_pure_crystal": 0.74}, "1 THz": {"by_the_defects": 0.59, "by_their_mass_alone": 0.048, "by_their_bonds_alone": 0.59, "in_the_pure_crystal": 1.9}, "1.5 THz": {"by_the_defects": 4.0, "by_their_mass_alone": 0.26, "by_their_bonds_alone": 4.6, "in_the_pure_crystal": 2.6}, "2 THz": {"by_the_defects": 24, "by_their_mass_alone": 0.93, "by_their_bonds_alone": 37, "in_the_pure_crystal": 4.0}, "3 THz": {"by_the_defects": 54, "by_their_mass_alone": 9.3, "by_their_bonds_alone": 63, "in_the_pure_crystal": 22}, "4 THz": {"by_the_defects": 64, "by_their_mass_alone": 36, "by_their_bonds_alone": 60, "in_the_pure_crystal": 33}}}, "lowest_resonance": "none up to 4.8 THz, below which over 90% of the pure crystal's heat is carried", "the_guest's_neighbours": [{"to": "2 Si", "distance_Å": 2.34, "stretching_constant_eV_per_Å2": 2.9}, {"to": "1 Si", "distance_Å": 2.34, "stretching_constant_eV_per_Å2": 3.1}, {"to": "1 Si", "distance_Å": 2.93, "stretching_constant_eV_per_Å2": 0.5}], "Ge's_neighbours_in_the_pure_crystal": [{"to": "4 Si", "distance_Å": 2.4, "stretching_constant_eV_per_Å2": 7.3}], "principal_stiffnesses_against_moving_that_atom_alone_eV_per_Å2": {"S": [3.1, 7.8, 7.9], "Ge in the pure crystal": [12.7, 12.7, 12.7]}}, "HSE06": {"no_result": "In r²SCAN the defect relaxed to different structures in the two supercells, with an atom 0.26 Å apart, so the small supercell's force constants in HSE06 can't be corrected for its size."}, "PBEsol": {"no_result": "In r²SCAN the defect relaxed to different structures in the two supercells, with an atom 0.26 Å apart, so the small supercell's force constants in PBEsol can't be corrected for its size."}}, "agreement": "Fewer than two methods gave a result, so there's nothing to compare.", "structure": {"host": {"cell_in_Å": {"r²SCAN": {"a": 5.553}, "HSE06": {"a": 5.546}, "PBEsol": {"a": 5.56}}, "sites_in_r²SCAN": [["Ge", "4a", 0.0, 0.0, 0.0], ["Si", "4c", 0.25, 0.25, 0.25]], "starting_structure": "a calculated one from the Materials Project"}, "the_guest's_place_in_r²SCAN_as_fractions_of_the_cell": [0.028, 0.974, 0.026], "nearby_atoms_in_r²SCAN_in_Å_from_the_guest_with_x_along_a_and_y_in_the_plane_of_a_and_b": [["S", 0.0, 0.0, 0.0], ["Si", 1.28, 1.47, 1.28], ["Si", -1.48, -1.28, 1.28], ["Si", 1.28, -1.29, -1.47], ["Si", -1.71, 1.69, -1.69], ["Ge", 2.66, 0.1, 2.67], ["Ge", -0.11, -2.66, 2.66], ["Ge", 2.66, -2.67, -0.1], ["Ge", 2.6, 2.89, -0.17], ["Ge", -0.18, -2.6, -2.89], ["Ge", 2.6, 0.17, -2.89], ["Ge", -0.18, 2.89, 2.6], ["Ge", -2.9, -2.6, -0.18], ["Ge", -2.9, 0.18, 2.6], ["Ge", -0.16, 2.96, -2.96], ["Ge", -2.97, 0.16, -2.97], ["Ge", -2.97, 2.97, -0.16]]}, "notes": {"on all the methods": ["These values are for this defect alone, spread at random, with no clusters or precipitates. The higher concentrations may be far more than the crystal can dissolve.", "A charged defect comes with free carriers or with other defects that balance its charge, and their own scattering is left out, as is any heat that carriers conduct. For a shallow dopant, the free carriers can scatter more than the dopant does.", "Scattering by the defect's spin, or by its hopping between equivalent distortions, is left out.", "Spin–orbit coupling is left out.", "In r²SCAN, the added resistivity at 1e20 per cm³ changes by 1.3% without the finest mesh of wavevectors, by relaxation times.", "The real material's atoms are disordered, which scatters phonons strongly. This ordered model conducts much better, so a defect lowers its conductivity by a larger share.", "The pure crystal's own force constants and scattering rates were calculated once beforehand, in 105 core-hours, which the runs below leave out.", "VASP prints its BRMIX warning once in a charged cell's first, rough run, since that starts from neutral atoms' density. That one is harmless."], "on r²SCAN": ["Its own relaxation had first stopped on a saddle point, as its force constants showed. Pushed off that and relaxed again, it ended 0.056 eV lower, and that is the structure used.", "So only the large supercell's force constants are used."]}, "run_times": ["r²SCAN relaxation in VASP, 6 runs (64 to 216 atoms): 970 to 3,049 s each on 32 vCPUs (AMD EPYC, Intel Xeon).", "r²SCAN relaxation in VASP (64 atoms): 81 s on 16 vCPUs (AMD EPYC).", "r²SCAN force constants in VASP, 2 runs (64 atoms): 353 to 1,311 s each on 16 vCPUs (AMD EPYC).", "the change in the force constants, and the supercell's stability, 6 runs: 2 to 3 s each on 4 vCPUs (AMD EPYC, Intel Xeon).", "r²SCAN force constants in VASP, 11 runs (216 atoms): 1,355 to 4,199 s each on 32 vCPUs (AMD EPYC, Intel Xeon).", "the T-matrix, and the Boltzmann equation in phono3py: 435 s on 16 vCPUs (AMD EPYC).", "the scattering's phase shifts, for any resonances: 82 s on 16 vCPUs (Intel Xeon).", "HSE06 relaxation in VASP (64 atoms): 557 s on 16 vCPUs (AMD EPYC).", "HSE06 single point, with the orbitals' phases, in VASP (64 atoms): 383 s on 16 vCPUs (Intel Xeon).", "HSE06 force constants in VASP, 3 runs (64 atoms): 1,034 to 1,340 s each on 16 vCPUs (AMD EPYC, Intel Xeon).", "PBEsol relaxation in VASP (64 atoms): 222 s on 16 vCPUs (Intel Xeon).", "PBEsol force constants in VASP (64 atoms): 355 s on 16 vCPUs (AMD EPYC)."]}